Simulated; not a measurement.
{"formula": "KSmHP3O10", "space_group": "P-1", "property": "large polarons", "method": {"name": "r²SCAN, by Fröhlich's model and Feynman's solution of it, from the band masses, the Born charges and the vibrations at Γ", "program": "our DFT code", "known_error": "In our tests on six simple semiconductors and halides, the electrons' coupling lay within 20% of the value that follows from measurements in five (listed by Devreese, arXiv:cond-mat/0004497) and was half of it in CuCl (whose measured phonon we took from memory), and holes, edges of d or f bands and compounds of Pb, Bi or Po weren't tested; none of those tests used our PAW files with 4f in the core."}, "notes": ["With 4f held in the core, the band edges are those of the other electrons, and the real crystal may have a 4f level between them.", "Masses are in electron masses, at the polar phonons' energy from each band edge, and α is the Fröhlich coupling. The model leaves out short-range forces, which can trap a carrier whatever its α.", "Here k is in the reciprocal vectors of the cell that is given.", "The remaining notes are on the crystal's structure and ground state.", "Sm is calculated as trivalent, with its 4f electrons held in the core, so their moment and levels are left out. Its PAW file is pslibrary's, regenerated with an added f projector that was set by agreement with VASP.", "Sm's empty 4f level may really lie below the conduction band, and narrow the gap.", "The gap in r²SCAN is usually too narrow, unless a real 4f level lies inside it."], "values": {"electron_frohlich_coupling": 3.21, "electron_polaron_binding_meV": 179, "electron_polaron_mass_m_e": 1.1, "hole_frohlich_coupling": 10.6, "hole_polaron_binding_meV": null, "hole_polaron_mass_m_e": null, "mean_longitudinal_polar_phonon_meV": 53}, "structure": {"cell": {"a": 6.961, "b": 7.729, "c": 8.563, "alpha": 73.49, "beta": 73.52, "gamma": 82.51}, "sites": [["K", "2i", 0.2076, 0.2181, 0.038], ["Sm", "2i", 0.2253, 0.1292, 0.5117], ["H", "2i", 0.3137, 0.6974, 0.0792], ["P", "2i", 0.1467, 0.5385, 0.639], ["P", "2i", 0.3286, 0.7291, 0.8152], ["P", "2i", 0.3296, 0.8082, 0.3412], ["O", "2i", 0.0421, 0.3455, 0.3358], ["O", "2i", 0.1348, 0.9277, 0.3699], ["O", "2i", 0.1345, 0.3387, 0.6759], ["O", "2i", 0.1938, 0.891, 0.7622], ["O", "2i", 0.2571, 0.6415, 0.009], ["O", "2i", 0.278, 0.6024, 0.4489], ["O", "2i", 0.2831, 0.564, 0.7514], ["O", "2i", 0.4173, 0.8003, 0.1626], ["O", "2i", 0.4498, 0.2475, 0.2427], ["O", "2i", 0.4644, 0.869, 0.426]], "relaxed_in": "r²SCAN", "starting_structure": "a calculated one from the Materials Project"}, "ground_state": {"method": "r²SCAN", "program": "our DFT code", "energy_above_hull_meV_per_atom": 0, "magnetic_order_without_4f_moments": "none"}, "notes_on_the_results": {"notes": ["ε∞ is 2.55 and ε₀ is 6.95, and 1/ε∞ − 1/ε₀, as a mean over directions, is 0.247. The longitudinal polar modes that screen most lie between 17 and 159 meV. One mean stands for them only roughly.", "Electrons, at Γ: the conductivity mass is 0.54, and α uses ⟨√m⟩² = 0.54. Summed over the polar modes, α is 3.21, and with a mean phonon of 53 meV the length √(ħ/2mω) is 11.5 Å. The polaron is bound by 179 meV, and its mass is 1.1.", "Holes, at the zone-boundary point k = (0, 0, 0.5): the conductivity mass is 5.4, and α uses ⟨√m⟩² = 5.8. Summed over the polar modes, α is 10.62, and with a mean phonon of 53 meV the length √(ħ/2mω) is 3.5 Å. The polaron is bound by 784 meV, and its mass is 1100. By direction and band, the masses run from about 3.6 to 11 or more, so one mass stands for them only roughly. The polaron's binding and mass count as no value, since so strongly coupled a carrier may well trap itself and hop, which a large polaron's model doesn't describe."]}, "run_times": {"this_property": ["Our DFT code, r²SCAN DFPT Γ-point phonons, permittivity and Born charges with their ground state (32 atoms, 24 k-points): 17 min on 16 vCPUs (AMD EPYC).", "Our DFT code, r²SCAN single point with band energies, 2 runs (32 atoms, 24 k-points, bands at 189 k-points): 21 to 47 s each on 16 vCPUs.", "Together these used 4.9 vCPU-hours."]}}